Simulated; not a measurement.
{"formula": "LiMgWF6", "space_group": "P-31c", "property": "relaxed structure and formation energy", "method": {"name": "r²SCAN+U (U = 3 eV on W)", "program": "dft", "known_error": "On oxides and halides with a U in our tests, it missed measured formation enthalpies by 0.03 eV per atom and volumes by 1% on average. Its competing phases and elements may have used any of our builds. Put on one zero, their energies agreed within 0.13 meV per atom in nine of ten, but about one magnetic run in fifty ended in another state."}, "notes": ["The values with spin–orbit coupling rest on a further run, with no atom moved and the spins started along c. All the others leave it out.", "The hull is built from a list of measured and predicted phases of these elements, in the same method. Most of those were relaxed by a learned potential and then loosely by DFT, which in a few left the potential's cell as it was.", "The energies of the metals with a U, and of O₂, F₂ and Cl₂, each have a shift that is fitted to measured formation enthalpies.", "In our tests on fluorides of Cr and Co, the method favoured the metal's higher valence by about 0.2 eV per metal atom, which bears on the energy above the hull.", "The formation energy is relative to bcc Li, hcp Mg, W's fitted energy and F₂'s fitted energy.", "Our list of phases has no other structure of this formula, so none was compared.", "The formation energy isn't corrected for spin–orbit coupling.", "The gap in r²SCAN+U may be too narrow, but a U on Mo or W can also open a gap in a crystal that is really a metal.", "The magnetic orders were compared without spin–orbit coupling, which is strong on W, and can change which is lowest.", "r²SCAN+U can choose the wrong magnetic order, or give one to a crystal that really has none."], "caution": "Some of these results are doubtful; see the notes after them.", "values": {"formation_energy_eV_per_atom": -3.056, "energy_above_hull_meV_per_atom": 85, "band_gap_eV": 4.25, "gap_is_direct": true, "least_direct_gap_eV": 4.25, "density_g_per_cm3": 5.2, "volume_Å3_per_atom": 11.67, "magnetic_order": "antiferromagnetic", "kind_of_order_is_decided_in_this_method": true, "net_moment_μB_per_formula_unit": 0.0, "band_gap_with_spin_orbit_eV": 4.14, "dimensions_of_bonding": 3, "is_polar": false, "nearest_neighbours_Å": {"Mg–F": 1.99, "W–F": 2.08, "Li–F": 2.12}, "neighbours": {"Li": "6 F at 2.12 Å [LiF₆ octahedron, angles 85 to 95°]", "Mg": "6 F at 1.99 Å [MgF₆ octahedron, angles 84 to 96°]", "W": "6 F at 2.08 Å [WF₆ octahedron, angles 80 to 98°]", "F": "1 Mg at 1.99 Å, 1 W at 2.08 Å and 1 Li at 2.12 Å"}, "shortest_distances_of_other_pairs_Å": {"Mg–W": 3.07, "Li–Mg": 3.75, "Li–W": 3.75}, "lowest_mixture_of_other_formulas": [{"formula": "Li2WF6", "space_group": "P4_2/mnm", "share_of_atoms": 0.5, "formation_energy_eV_per_atom": -2.96, "structure_is_by_analogy": true}, {"formula": "MgF2", "space_group": "P4_2/mnm", "share_of_atoms": 0.25, "formation_energy_eV_per_atom": -3.849, "structure_is_from": "the Materials Project"}, {"formula": "MgWF6", "space_group": "R-3", "share_of_atoms": 0.222, "formation_energy_eV_per_atom": -3.143, "structure_is_from": "the Materials Project"}, {"formula": "W", "share_of_atoms": 0.028}], "energy_above_that_mixture_meV_per_atom": 85}, "structure": {"cell": {"a": 5.325, "c": 8.556}, "sites": [["Li", "2b", 0, 0, 0], ["Mg", "2c", "1/3", "2/3", 0.25], ["W", "2d", "2/3", "1/3", 0.25], ["F", "12i", -0.0133, 0.3317, 0.631]], "relaxed_in": "r²SCAN+U (U = 3 eV on W)", "before_relaxation": {"source": "a guess, made by putting other elements into a known structure and scaling its cell", "space_group": "P-31c", "cell": {"a": 5.004, "c": 10.754}, "sites": [["Li", "2b", 0, 0, 0], ["Mg", "2c", "1/3", "2/3", 0.25], ["W", "2d", "2/3", "1/3", 0.25], ["F", "12i", 0.0095, 0.3798, 0.6561]]}}, "notes_on_the_results": {"notes": ["DFT reaches this structure both by itself and after a learned potential has taken the relaxation's first steps. No distortion of lower symmetry was looked for, except any that an order of spins or orbitals brings, so the crystal may be unstable against one.", "The crystal's relaxation moved far from the starting structure.", "Through its 6 F, Li shares corners with 6 Mg and 6 W. Through its 6 F, Mg shares edges with 3 W, and corners with 6 Li. Through its 6 F, W shares edges with 3 Mg, and corners with 6 Li.", "The lowest calculated mixture of competing phases rests on the fitted energy of W, with which that metal's compounds are usually off by 0.1 eV for each of its atoms, and seldom by over 0.3. Alloys and other metal-rich compounds of W are left out in r²SCAN+U, and one of them might lower the mixture.", "Occupations of the d shells' natural orbitals, out of 1 for each spin, with U = 3 eV on W: W, majority 0.99 × 2, 0.98, 0.22 × 2 and minority 0.19 × 2, 0.09 × 2, 0.08.", "The band gap is direct, at Γ. The valence bands are as high at A, to within 0.01 eV."]}, "run_times": {"relaxation_and_ground_state": ["The learned potential PET-MAD, first guess at the structure, which DFT may not use (18 atoms): 15 s on 4 vCPUs (Intel Xeon).", "r²SCAN+U single point, 8 runs (18 atoms, spin-polarised): from 10 s (108 k-points, light settings) to 19 s (48 k-points, light settings) on 4 vCPUs, summing to 1.9 min.", "r²SCAN+U single point, 9 runs (spin-polarised): from 7 s (36 atoms, 24 k-points, light settings) to 25 s (36 atoms, 54 k-points, light settings) on 16 vCPUs (Intel Xeon), summing to 2.2 min.", "r²SCAN+U relaxation, 6 runs (spin-polarised): from 10 s (18 atoms, 48 k-points, 2 steps) to 56 s (36 atoms, 24 k-points, 10 steps) on 16 vCPUs (Intel Xeon), summing to 2.1 min.", "r²SCAN+U single point (18 atoms, 48 k-points, light settings): 10 s on 4 vCPUs (Intel Xeon).", "r²SCAN+U single point with band energies, 2 runs (18 atoms, 245 k-points, spin-polarised): 14 s (bands at 9 k-points) and 19 s (bands at 51 k-points) on 16 vCPUs (Intel Xeon).", "r²SCAN+U single point with band energies (18 atoms, 48 k-points, bands at 10 k-points, spin-polarised): 33 s on 4 vCPUs (Intel Xeon).", "r²SCAN+U+SOC single point with band energies, 2 runs (18 atoms, 48 k-points): 12 s (with a search for the band edges over many further k-points) and 13 s (bands at 10 k-points) on 16 vCPUs (Intel Xeon).", "Together these used 96 vCPU-minutes."]}}